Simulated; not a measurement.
{"formula": "Li2CeTeO6", "space_group": "R-3", "property": "spin–orbit splittings at the band edges", "method": {"name": "r²SCAN with spin–orbit coupling", "program": "dft", "known_error": "In our tests on 11 semiconductors with no atom heavier than tellurium, r²SCAN's split-off energies were typically 5% under the measured ones (in Carrier and Wei, arXiv:cond-mat/0403409), while its gaps are usually too narrow, and its spin splittings have had only one test against measurement (Sakano et al., arXiv:1205.3005)."}, "notes": ["The bands, and so the gap, were made self-consistent with spin–orbit coupling, with no atom moved.", "The crystal has an inversion, which with time reversal keeps every level twofold, so no band's spins are split.", "Coordinates of k are in the reciprocal axes of the conventional cell.", "The remaining notes are on the crystal's structure and ground state.", "The gap in r²SCAN is typically 20 to 30% too narrow, by our tests."], "structure": {"cell": {"a": 5.179, "c": 15.318}, "sites": [["Li", "6c", 0, 0, 0.2015], ["Ce", "3a", 0, 0, 0], ["Te", "3b", 0, 0, 0.5], ["O", "18f", 0.0165, 0.3717, 0.238]], "relaxed_in": "r²SCAN", "starting_structure": "a calculated one from the Alexandria database"}, "values": {"r²SCAN_gap_without_the_coupling_eV": 2.07, "r²SCAN_gap_with_the_coupling_eV": 1.99, "valence_top_at": "zone-boundary point k = (0.5, 0, 0.5)", "conduction_bottom_at": "zone-boundary point k = (0, 0.5, 1)", "valence_spin_splitting_meV": 0, "valence_spin_splitting_coefficient_α_eV_Å": 0, "conduction_spin_splitting_meV": 0, "conduction_spin_splitting_coefficient_α_eV_Å": 0}, "ground_state": {"method": "r²SCAN", "program": "dft", "energy_above_hull_meV_per_atom": 30, "magnetic_order": "none"}, "notes_on_the_results": {"notes": ["Without the coupling, neither edge is a threefold level that lies clear of the other bands, so no split-off energy is given."]}, "run_times": {"this_property": ["r²SCAN+SOC single point with band energies (10 atoms, 98 k-points, with a search for the band edges over many further k-points): 10 s on 16 vCPUs (Intel Xeon)."]}}